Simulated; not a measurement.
{"title": "Selective deposition: the packing of a layer of SiMe₃(OMe) [methoxytrimethylsilane] on bare Cu(111)", "series": [{"series": "Selective deposition: a layer of SiMe₃(OMe) [methoxytrimethylsilane] on each surface", "what_changes": "the surface"}, {"series": "Selective deposition: a layer of each inhibitor on bare Cu(111)", "what_changes": "the inhibitor"}], "layer": "a layer of SiC₄H₁₁O from SiMe₃(OMe), held by C–Cu and O–Cu bonds", "equation": "SiMe₃(OMe) → SiC₄H₁₁O* + ½ H₂", "notation": "A star marks what is bound to the surface.", "method": {"slab": "The slab was cut from the bulk crystal, with 4 atomic layers. The lowest 2 are held at the bulk's places. Its pattern was then repeated in a wider cell. For this record DFT relaxed all but the 54 held atoms of the slab's 108 (Cu₁₀₈), in a periodic cell of 13.08 by 13.08 Å at 120° (1.48 nm²) that is 25 Å high.", "dft": "Plane-wave PAW DFT, with a cutoff of 540 eV (around which the plane waves fade out), a 2×2 mesh of k-points shifted from Γ by 0.5 and 0.5 of a step, Gaussian smearing of 0.2 eV and a dipole correction. Each gas is one molecule in a box, at the same cutoff. Structures were converged on r²SCAN+rVV10's own forces, nearly always to 0.04 eV/Å, and to 0.1 unless a doubt says otherwise, by our optimiser, in which a learned potential only chooses the next point. Each energy is then a single point with a search for lower electronic states, magnetic ones included. The values in optB88-vdW, rev-vdW-DF2 and RPBE are such single points on r²SCAN+rVV10's structures, and not those methods' own minima or saddles. RPBE has no dispersion term, so can put a state that dispersion binds, as it does a large adsorbed molecule, far too high.", "form": "Its form is the product of a first reaction on the clean face: scission of one of its C–H bonds. The hydrogen that it leaves on the face is taken to go as H₂, with no barrier calculated. The fragment may well go on to lose more, which this layer leaves out.", "search": "Molecules were added one at a time, from 501 starts in all, which the potential PET-MAD (PET-MAD-S 1.6, learned from r²SCAN without spin), with D3(BJ) added, relaxed and ranked. The molecules could change their sites, and evenly spaced starts were tried too. The best were also annealed from 450 K with a second learned potential. At each listed coverage DFT took a few steps from the best few of each search, and relaxed the lowest. A lower packing may exist."}, "known_errors": ["This method's transition states missed our check against measurements: r²SCAN+rVV10 put 18 of 19, mostly of small molecules on silicon and metals, lower against the gas than experiments do, and was off by 0.38 eV on average (76% of their mean size, or 3.7 decades in a rate at 250 °C), and rev-vdW-DF2 by 0.30 eV (59%). A second check judged r²SCAN+rVV10's mean errors by pass marks that we fixed beforehand. Its measurements are mostly of small molecules, and its desorptions mostly of weakly bound ones, near 200 K. The 55 free-energy barriers to desorption from metals were 22% off, mostly too high, which passes, but is no better than guessing one value for all (rev-vdW-DF2 was 30% off, mostly too low, and misses). Without Au and Ag r²SCAN+rVV10's error is 32%, which would miss. The 31 on bare oxides and graphite were 18% off, which passes (rev-vdW-DF2 was 29% off, and misses). The 20 prefactors of desorption were 1.5 decades off, mostly too high, which only just passes, but is no better than guessing one value for all. The 16 free-energy barriers to a first reaction on metals were 26% off, mostly too low, which misses (rev-vdW-DF2 was 26% off, mostly too low, and misses). The 14 free-energy barriers to a layer's decomposition on metals were 51% off, mostly too high, which misses, and is no better than guessing one value for all (rev-vdW-DF2 was 50% off, and misses). The worst was four times too high, in a perfect layer that left its fragments no free site, and 3 more layers gave no value. The 10 chances that a precursor reacts at a collision were 4.2 decades off, too high in 8, which misses, and is no better than guessing one value for all (rev-vdW-DF2 was 4.0 decades off, too high in 8, and misses). About half of those references are our estimates from the dose that saturates a face, whereas the calculation is for its best site. The 12 chances that H₂ or CH₄ reacts at a collision with a metal were 1.6 decades off, too high in 12, which passes (rev-vdW-DF2 was 1.0 decades off, too high in 10, and passes). The 43 full layers' densities were 27% off, which misses. On metals the outcome was right for 42 of 43 molecules that react on heating, and 18 of 27 that leave whole, which misses. Another 5 of its slowest cases hadn't ended. No rate was checked for a precursor of Mo, Ru or Hf, on a native oxide, or for any precursor on a layer.", "Of 30 random early layers that were searched again, twice as hard and from another seed, 28 (nine on conductors) were compared in r²SCAN+rVV10, as the other two had since been given another form. The full layer's count changed in 10 (36%), by one molecule in seven and by two in three, so its density is rough. At the same coverage the mean energy of adding moved by 0.05 eV on average (4% of its mean size), either way. The first molecule's moved by over 0.1 eV in five, and by 0.69 eV (32%) at most.", "Every molecule takes one form, that of the first on the clean face, and counts only if it lies about as close to the face as that. Later reactions, such as further bonds to the face or cross-links, are left out, as are the barriers to adding each molecule. The cell holds a whole number of molecules, so the density comes in steps of 0.67 per nm². A real layer has disorder and gaps that so small a cell can't show.", "Energies are electronic ones, extrapolated to no smearing, with no zero-point, thermal or entropy terms and no spin–orbit coupling. They hold for this slab and coverage, and the slab's size wasn't varied for this case.", "These are calculated steps on ideal slabs, and no forecast of whether or where a film grows, even where the methods agree. A rule that we built on such steps called 22 of 50 published cases of selective deposition rightly (44%), where always saying “no selectivity” gets 25."], "coverages": {"about": "An energy of adding is the equation's, for each molecule that was added since the row before, and is negative where that is favourable. Heights are those of each molecule's top atom above the clean face's four highest heavy atoms. The hidden share and the widest opening (a circle's diameter) are of the molecules' van der Waals spheres, seen from straight above. The spacing is the mean distance to the nearest molecule's foot. Charges are Bader's, for each molecule's largest fragment. All but the energies are r²SCAN+rVV10's.", "in_order": [{"molecules": 0, "per_nm2": 0.0, "dipole_e_Å": 0.01, "work_function_eV": 4.95}, {"molecules": 1, "per_nm2": 0.7, "energy_of_adding_eV": {"r²SCAN+rVV10": -0.13, "rev-vdW-DF2": 0.27, "optB88-vdW": 0.24, "RPBE": 1.67}, "bonds_to_the_face": {"C–Cu": {"for_each_molecule": 3.0, "mean_Å": 2.24}, "O–Cu": {"for_each_molecule": 1.0, "mean_Å": 2.18}}, "heights_Å": [5.3], "spacing_Å": 13.1, "hidden_share": 0.24, "widest_opening_Å": 8.0, "charge_e": -0.38, "dipole_e_Å": 0.7, "work_function_eV": 4.1}, {"molecules": 2, "per_nm2": 1.3, "bonds_to_the_face": {"C–Cu": {"for_each_molecule": 2.0, "mean_Å": 2.18}, "O–Cu": {"for_each_molecule": 1.0, "mean_Å": 2.22}}, "heights_Å": [5.3, 5.4], "spacing_Å": 4.5, "hidden_share": 0.48, "widest_opening_Å": 5.3, "charge_e": -0.41, "dipole_e_Å": 1.12, "work_function_eV": 3.59}, {"molecules": 3, "per_nm2": 2.0, "bonds_to_the_face": {"C–Cu": {"for_each_molecule": 1.7, "mean_Å": 2.16}}, "heights_Å": [5.3, 5.3, 5.4], "spacing_Å": 4.0, "hidden_share": 0.71, "widest_opening_Å": 4.6, "charge_e": -0.43, "dipole_e_Å": 1.35, "work_function_eV": 3.3}, {"molecules": 4, "per_nm2": 2.7, "is": "the full layer", "bonds_to_the_face": {"C–Cu": {"for_each_molecule": 2.0, "mean_Å": 2.2}}, "heights_Å": [5.3, 5.4, 5.4, 5.5], "spacing_Å": 3.8, "hidden_share": 0.92, "widest_opening_Å": 1.2, "charge_e": -0.43, "dipole_e_Å": 1.42, "work_function_eV": 3.21}, {"molecules": 5, "per_nm2": 3.4, "is": "one more than the full layer", "bonds_to_the_face": {"C–Cu": {"for_each_molecule": 2.0, "mean_Å": 2.2}}, "heights_Å": [5.2, 5.3, 5.4, 5.8, 6.5], "spacing_Å": 4.3, "hidden_share": 0.98, "widest_opening_Å": 0.9, "charge_e": -0.42, "dipole_e_Å": 1.48, "work_function_eV": 3.14}]}, "full_layer": {"criterion": "By our own criterion the layer is full once further molecules would each gain over 0.5 eV less than the first, on average. That is the least limit that we use.", "molecules": 4, "per_nm2": 2.7, "count_by_each_method_among_the_listed_coverages": {"r²SCAN+rVV10": 4, "rev-vdW-DF2": 4, "optB88-vdW": 4, "RPBE": 4}}, "values": [{"quantity": "the energy of adding the first molecule", "eV": {"r²SCAN+rVV10": -0.13, "rev-vdW-DF2": 0.27, "optB88-vdW": 0.24, "RPBE": 1.67}, "agreement": "The slab's 3 methods with dispersion disagree on the sign, and span 0.40 eV, or 308% of r²SCAN+rVV10's value. RPBE, without dispersion, has the opposite sign to r²SCAN+rVV10."}, {"quantity": "the mean energy of adding a molecule, up to the full layer", "eV": {"r²SCAN+rVV10": -0.07, "rev-vdW-DF2": 0.22, "optB88-vdW": 0.09, "RPBE": 1.79}, "agreement": "The slab's 3 methods with dispersion disagree on the sign, and span 0.29 eV, or 414% of r²SCAN+rVV10's value. RPBE, without dispersion, has the opposite sign to r²SCAN+rVV10."}], "notes": ["On a 3×3 mesh of k-points, r²SCAN+rVV10 moves the first molecule's energy by -0.02 eV (14%).", "On a 3×3 mesh of k-points, r²SCAN+rVV10 moves the full layer's mean energy by -0.02 eV."], "structure": {"about": "The full layer as r²SCAN+rVV10 relaxed it, in Å, without the hydrogens on carbon. The vacuum lies along +z.", "cell_in_the_plane": [[13.08, 0.0], [-6.54, 11.33]], "molecules": ["Si 6.05 0.33 15.28; C 4.94 -1.15 15.57; C 7.55 -0.02 14.28; C 6.51 1.04 16.96; C 4.01 2.09 15.11; O 5.15 1.50 14.48", "Si 11.44 0.18 15.17; C 10.55 -0.20 16.78; C 11.07 -1.13 13.91; C 13.26 0.39 15.54; C 10.57 2.74 15.39; O 10.79 1.60 14.57", "Si 1.31 6.78 15.13; C 1.27 7.74 16.73; C 0.12 7.47 13.89; C 1.08 4.98 15.54; C 4.00 6.87 15.22; O 2.82 7.08 14.45", "Si 8.05 6.88 15.19; C 9.79 6.31 15.60; C 8.08 8.29 13.99; C 7.22 7.40 16.78; C 6.92 4.43 15.34; O 7.19 5.58 14.55"], "atoms_of_the_face_that_they_are_bonded_to": "Cu -3.64 8.79 12.17; Cu 7.26 -0.02 12.29; Cu -1.46 7.52 12.13; Cu 0.70 8.77 12.11; Cu 11.62 -0.06 12.20; Cu 0.67 6.29 12.21; Cu 5.09 8.80 12.12; Cu 7.31 7.56 12.21"}, "notes_on_the_results": {"doubts": ["By r²SCAN+rVV10 this form wouldn't be taken up in 100 s at 100 Pa and then stay for a second, between 100 and 300 °C, so the layer may not form.", "At 200 °C, with the inhibitor at 100 Pa and what it gives off at 0.1 Pa, this layer's free energy is about 2.0 eV a cell above that of the clean face, by r²SCAN+rVV10 and a lone molecule's thermal terms. So it would fill only with more of the inhibitor, or less of that gas."]}, "run_times": ["search for a layer's packing with the learned potential PET-MAD and D3(BJ), 6 runs (125 to 210 atoms): 350 to 922 s each on 32 vCPUs (AMD EPYC).", "r²SCAN+rVV10 relaxation, with the learned potential PET-MAD choosing the steps, 3 runs (108 to 159 atoms): 134 to 318 s each on 16 vCPUs (AMD EPYC).", "r²SCAN+rVV10 single point, with a search for lower electronic states, 8 runs (108 to 193 atoms): 760 to 1,260 s each on 16 vCPUs (AMD EPYC, Intel Xeon).", "anneals by molecular dynamics, and relaxations with a learned potential, and not DFT, 5 runs (125 to 193 atoms): 131 to 194 s each on one shared H100.", "r²SCAN+rVV10 start of a relaxation, with the learned potential PET-MAD choosing the steps, 25 runs (125 to 193 atoms): 120 to 387 s each on 16 vCPUs (AMD EPYC, Intel Xeon).", "r²SCAN+rVV10 relaxation of a molecule in the DFT code, with the learned potential PET-MAD choosing the steps, 2 runs (2 to 18 atoms): 11 to 52 s each on 8 vCPUs (AMD EPYC).", "r²SCAN+rVV10 single point of a molecule in the DFT code, with a search for lower electronic states, 2 runs (2 to 18 atoms): 20 to 48 s each on 8 vCPUs (AMD EPYC).", "search for a layer's weakest molecule with the learned potential PET-MAD and D3(BJ) (176 atoms): 54 s on 16 vCPUs (Intel Xeon).", "rev-vdW-DF2 single point, with a search for lower electronic states, 7 runs (108 to 193 atoms): 419 to 1,278 s each on 16 vCPUs (AMD EPYC, Intel Xeon).", "optB88-vdW single point, with a search for lower electronic states, 7 runs (108 to 193 atoms): 492 to 1,447 s each on 16 vCPUs (AMD EPYC, Intel Xeon).", "RPBE single point, with a search for lower electronic states, 7 runs (108 to 193 atoms): 500 to 609 s each on 16 vCPUs (AMD EPYC, Intel Xeon).", "rev-vdW-DF2 single point of a molecule in the DFT code, with a search for lower electronic states, 2 runs (2 to 18 atoms): 18 to 105 s each on 8 vCPUs (AMD EPYC, Intel Xeon).", "optB88-vdW single point of a molecule in the DFT code, with a search for lower electronic states, 2 runs (2 to 18 atoms): 16 to 100 s each on 8 vCPUs (AMD EPYC, Intel Xeon).", "RPBE single point of a molecule in the DFT code, with a search for lower electronic states, 2 runs (2 to 18 atoms): 9 to 34 s each on 8 vCPUs (AMD EPYC, Intel Xeon).", "r²SCAN+rVV10 single point, with a search for lower electronic states, 3 runs (108 to 176 atoms): 909 to 1,964 s each on 32 vCPUs (AMD EPYC, Intel Xeon)."]}